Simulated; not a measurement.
{"formula": "Ge3N4", "space_group": "Fd-3m", "property": "point defect", "of": {"defect": "Sb on Ge's site", "site": ["Ge", "16d", 0.5, 0.5, 0.5]}, "method": {"name": "r²SCAN supercell at one k-point, searched from several starting structures in PBEsol, corrected for its size, and set against HSE06's band edges", "program": "VASP 6.6.1, with our DFT code for the band edges and the permittivity, and pydefect 0.10.1 for the correction", "known_error": "Twenty donors' levels were 0.15 eV from measured ones on average, but the seven deeper than 0.1 eV were 0.4 off and the worst 1.4; formation energies were 0.5 eV off for Schottky and Frenkel pairs, nearly all in halides, and a like calculation of neutral oxygen vacancies was 0.8 eV off."}, "notes": ["The remaining notes are on the crystal's structure and ground state.", "The gap in r²SCAN is typically 20 to 30% too narrow, by our tests."], "caution": "Some of these results are doubtful; see the notes after them.", "structure": {"origin_choice": 2, "cell": {"a": 8.215}, "sites": [["Ge", "8a", 0.125, 0.125, 0.125], ["Ge", "16d", 0.5, 0.5, 0.5], ["N", "32e", 0.2581, 0.2581, 0.2581]], "relaxed_in": "r²SCAN", "starting_structure": "a calculated one from the Materials Project"}, "values": {"host_band_gap_eV": 3.44, "stable_charges": [1, 0], "transition_levels": [{"charges": "+1/0", "above_valence_band_eV": 3.41, "below_conduction_band_eV": 0.03, "kind": "shallow donor"}], "formation_energy_with_fermi_level_at_valence_band_top_eV": {"+1": -0.19, "0": 3.22}, "formation_energy_with_fermi_level_in_mid_gap_eV": 1.53, "growth_for_these_energies": {"chemical_potentials_from_elements_at_0_K_eV": {"Sb": 0.0, "Ge": 0.0}, "in_equilibrium_with": ["elemental Ge", "elemental Sb"]}}, "ground_state": {"method": "r²SCAN", "program": "our DFT code", "energy_above_hull_meV_per_atom": 108, "magnetic_order": "none"}, "notes_on_the_results": {"notes": ["Charges from +1 to −1 were calculated, in a supercell of 84 atoms whose images lie 10.1 Å apart. There, at one mean-value k-point, away from Γ, VASP relaxed eight defect structures with PBEsol, and then, with r²SCAN, the best at each charge that the defect held. A relaxation stops, often at its first step in the second functional, once it is predicted to gain under 4 meV more in the first or 8 meV in the second, and that gain is counted. One that runs out of steps may have up to 50 meV left. The size correction (after Kumagai and Oba) uses a static permittivity of 14.8. Of two sites it is on the one that is lowest at a charge of +1, by 0.27 eV in PBEsol. Its other charges were started only there, and on another site its levels may differ.", "Aligned by the mean electrostatic potential, HSE06's valence-band top lies 0.55 eV below r²SCAN's, and its conduction-band bottom 0.21 eV above r²SCAN's, whose gap is 2.68 eV with the supercell's settings. Unless it is said below, a deep level stays put while those edges move, so its depth changes by that edge's shift.", "The level (+1/0) is shallow: no deeper state of its electron was found by a search that began in PBEsol, and a hydrogen-like model with a calculated band mass of 0.46 free-electron masses binds it by roughly 0.028 eV.", "At a charge of +1, it has 6 N at 2.06 Å, where Ge had 6 N at 1.99 Å.", "By these energies the crystal can't form from N₂ at 1000 K and 1 bar (−1.03 eV for N), so the growth that needs the least of that gas is taken, whether or not it is the best.", "At a charge of −1 the extra electrons spread widely from each of the search's usual starting structures that settled in PBEsol, whose conduction band lies too low. So three distorted starting structures were relaxed again at a k-point where that band lies 0.88 eV higher. None gave a settled structure with those electrons localised in the gap. A DX centre isn't ruled out.", "With the Fermi level less than 0.19 eV above the valence-band top its energy is below zero, so it would form until it had pushed the Fermi level back.", "Only the nearest neighbours are listed, so longer bonds may be left out. HSE06 often makes so wide a gap too narrow, by a few tenths of an eV or, in the widest, by over 2 eV, so levels may lie further from one edge or both than is given, and one just inside the true gap may be missed. The edges' error also passes into the formation energies of charged states, and of those with a shallow or localised carrier.", "The remaining notes are on the crystal's structure and ground state.", "The crystal lies 108 meV per atom above another structure of this formula, one from the Materials Project in space group P31c."]}, "run_times": {"this_property": ["Our DFT code, r²SCAN single point (14 atoms, 4×4×4 k-mesh): 5 s on 4 vCPUs (AMD EPYC).", "Our DFT code, HSE06 single point with band energies (14 atoms, 4×4×4 k-mesh, bands at 1 k-point): 16 s on 16 vCPUs (AMD EPYC).", "Our DFT code, r²SCAN single point with band energies (14 atoms, 5×5×5 k-mesh, bands at 4 k-points): 6 s on 4 vCPUs (AMD EPYC).", "Our DFT code, r²SCAN DFPT Γ-point phonons, permittivity and Born charges with their ground state (14 atoms, 5×5×5 k-mesh, further k-points of its own for the field's response): 42 s on 4 vCPUs (AMD EPYC 9R45).", "pydefect, finite-size charge corrections, 8 runs: 2 to 3 s each on 4 vCPUs (AMD EPYC), summing to 18 s.", "Its runs, timed or not, include those on the perfect crystal, and any on an element, but not those behind its hull of competing phases."]}}